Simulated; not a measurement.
{"formula": "Ba2SrI6", "space_group": "P-62m", "property": "effective masses", "method": {"name": "r²SCAN+rVV10 without spin–orbit coupling or phonons, as the bare bands' conductivity masses, averaged over each edge's carriers at 300 K", "program": "The DFT code and BoltzTraP2 26.3.1", "known_error": "In our tests against HSE06 with spin–orbit coupling, r²SCAN's mean masses were 8% off for the electrons of 12 semiconductors and 13% off for the holes of nine, which were mostly too light."}, "notes": ["A carrier's mass is the harmonic mean over directions.", "The distance to the next band is the least at one k-point, among the states within 0.1 eV of the edge.", "Spin–orbit coupling on its heavy atoms can change the masses markedly.", "Spin–orbit coupling splits a degenerate valence top, and can make the holes' density-of-states mass lighter.", "The remaining notes are on the crystal's structure and ground state.", "The gap of a halide in r²SCAN+rVV10 is typically 25 to 35% too narrow, by our tests.", "With spin–orbit coupling a gap in r²SCAN+rVV10 is usually too narrow, so it needn't be nearer the real one than the gap without."], "values": {"electron_mass_mₑ": 0.52, "electron_masses_by_direction_mₑ": {"in the ab plane": 0.55, "along c": 0.47}, "electron_density_of_states_mass_mₑ": 0.51, "effective_density_of_conduction_states_at_300_K_per_cm3": 9.2e+18, "conduction_bottom_at": "Γ", "distance_to_the_next_conduction_band_eV": 0.91, "hole_mass_mₑ": 2.1, "hole_masses_by_direction_mₑ": {"in the ab plane": 2.6, "along c": 1.6}, "hole_density_of_states_mass_mₑ": 5.8, "effective_density_of_valence_states_at_300_K_per_cm3": 3.5e+20, "valence_top_at": "Γ", "distance_to_the_next_valence_band_eV": 0.0}, "structure": {"cell": {"a": 9.13, "c": 4.961}, "sites": [["Ba", "2c", "1/3", "2/3", 0], ["Sr", "1b", 0, 0, 0.5], ["I", "3f", 0.2505, 0, 0], ["I", "3g", 0.5934, 0, 0.5]], "relaxed_in": "r²SCAN+rVV10", "starting_structure": "a calculated one from the Materials Project"}, "ground_state": {"method": "r²SCAN+rVV10", "program": "dft", "energy_above_hull_meV_per_atom": 0, "magnetic_order": "none"}, "notes_on_the_results": {"notes": ["Two bands meet at the valence top, to within 5 meV."]}, "run_times": {"this_property": ["r²SCAN+rVV10 single point with band energies, 2 runs (9 atoms, 45 k-points): 13 s (bands at 1 k-point) and 26 s (bands at 25 k-points) on 4 vCPUs (Intel Xeon).", "r²SCAN+rVV10 single point with band energies, 5 runs (9 atoms, 45 k-points): from 11 s (bands at 251 k-points) to 84 s (bands at 320 k-points) on 16 vCPUs, summing to 2.7 min.", "BoltzTraP2, band interpolation and Boltzmann transport (9 atoms, 5 bands, 516 irreducible k-points): 18 s on 4 vCPUs (AMD EPYC).", "Together these used 47 vCPU-minutes."]}}